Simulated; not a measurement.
{"step": "Al(C2H5)F2* → Al(C2H5)F* + F*", "face": "NiAl(110)", "about": "Part of a network of reactions for the thermal atomic layer deposition of NiAl on itself. The slab was cut from the crystal at rev-vdW-DF2's lattice (a = 2.881 Å), and is 6.2 Å thick, with its lowest 50% of atoms held and Al and Ni outermost. In rev-vdW-DF2 it had the lowest surface energy of 8 endings of 5 low-index faces that aren't polar, each in its smallest cell, at chemical potentials midway between those of the film's equilibria with its two neighbouring solids. In rev-vdW-DF2's tests of this slab with Cl, CO and an adatom, a finer k-mesh than the energies' moved an energy of adsorption by up to 0.02 eV (1.2%), a wider cell (where the site was the same) by 0.01 eV (1.1%), and more held layers by 0.04 eV (2.9%), where the percentages are of those energies' mean size.", "method": "Plane-wave PAW DFT in our DFT code. rev-vdW-DF2 made the structures and vibrations, from starts that learned potentials proposed, and r²SCAN+rVV10, optB88-vdW and RPBE are single points on those structures. optB88-vdW is close kin to rev-vdW-DF2, so their agreement shows little, and RPBE has no dispersion, so it binds large fragments too weakly. A star marks what is adsorbed. Each fragment is alone in its cell on a clean face, where a film that grows is crowded and rough. Energies are electronic, with no zero-point energy unless they say so. The slab is Al32Ni32, with its lowest 32 atoms held, in a cell of 0.94 nm² by 25 Å, with a dipole correction. Its k-mesh is 2×2 shifted for structures and 3×3 for energies, which are extrapolated from a Gaussian smearing of 0.2 eV. Each energy had a search for lower electronic states. rev-vdW-DF2's also tested for a magnet, and the other methods have spin only where it found one. Wavenumbers are with the slab held still, so by the reduced mass the stretch of a bond to one of its atoms is too low, by up to about half where that atom is much the lighter. Reactants and products are each at their lowest found, and apart, from runs that aren't among those timed here. Free molecules and solids were relaxed in rev-vdW-DF2 too, in cells and meshes of their own, and each method has one cutoff for them and the slab. Atoms count as bonded within 1.22 times the sum of their covalent radii plus 0.1 Å, and hollows of different stacking aren't told apart.", "search": "The learned potential PET-MAD began 18 scans and 40 guesses with the bonds half made, and refined the lowest, which it also tried at 24 other places. Another learned potential climbed from 32 copies of the lowest tops. DFT tried 5 of the lowest paths, and a lower one may exist. Moves between sites and conformers are taken to be faster than the step. One calculator jumped between all these structures, which is the likely cause of any warning on its trajectory's energy.", "known_errors": ["Against 15 barriers of small molecules on Ru, Rh, Ir and NiAl, derived from measurements (three are those of functionals that match molecular beams, one of them RPBE), the mean absolute error was 0.41 eV (46% of the mean size) in rev-vdW-DF2, 0.50 (55%) in r²SCAN+rVV10, 0.35 (39%) in optB88-vdW and 0.16 (18%) in RPBE. On average rev-vdW-DF2 put the 7 from the gas 0.56 eV (77%) too low, the 5 splittings on the surface 0.29 eV (31%) too low and the 3 recombinations 0.28 eV (22%) too high. In rev-vdW-DF2, 29 differences between them of over 0.2 eV (0.87 on average) were 58% off, and 86% had the right sign. So rev-vdW-DF2 missed our pass mark (0.2 eV and 25%, with differences under 50% off and 85% right in sign). RPBE met it. Trends between faces are barely tested. No measured case had a halogen, a precursor or a large ligand, or was on Mo or a silicide.", "In all 26 whole reactions that were checked against tabulated enthalpies (of metal halides, carbonyls and RuO₄), all four methods put the way from the gaseous precursor to the film too far uphill, by a mean 1.6 to 1.9 eV a molecule (47% to 57% of the mean size). Their spread doesn't show this error, and how it's shared among the steps is unknown.", "A random 162 steps were searched again on PET-MAD alone, about three times as hard and from another seed. In rev-vdW-DF2 its top was over 0.1 eV lower (about 14% of a typical barrier) in 24, and that much higher in 11. Only 10 of the lower ones were converged saddles that lead to the products, and those were at most 0.5 eV lower.", "As a test of the program alone, VASP made r²SCAN+rVV10 single points on the same structures for 1099 steps of smaller fragments without spin. Its barriers differed from our DFT code's by a mean 0.004 eV (0.6% of their mean size), and by at most 0.03."], "outcome": "The top is a saddle that was converged on DFT's forces, with a negative curvature along its mode. DFT relaxations from its two sides gave the structures before and after it. Those could stop at 0.05 eV/Å, so either may be a shelf and no true minimum.", "top_above_the_reactants_eV": {"rev-vdW-DF2": 0.69, "r²SCAN+rVV10": 0.83, "optB88-vdW": 0.7, "RPBE": 0.66, "range": "0.17 eV, 24% of their mean size (0.14 eV without RPBE)"}, "top_above_the_free_molecule_eV": {"rev-vdW-DF2": -1.13, "r²SCAN+rVV10": -1.3, "optB88-vdW": -1.21, "RPBE": -0.31, "range": "0.99 eV, 100% of their mean size (0.17 eV without RPBE)", "signs": "agree"}, "reaction_energy_eV": {"rev-vdW-DF2": 0.71, "r²SCAN+rVV10": 0.8, "optB88-vdW": 0.72, "RPBE": 0.62, "range": "0.18 eV, 25% of their mean size (0.09 eV without RPBE)", "signs": "agree"}, "rates": {"about": "By transition-state theory, at kT/h over the highest in free energy of the top and the two sides, with no tunnelling, diffusion or count of equivalent paths. Where two fragments meet, a constant is per site, and is to be multiplied by both coverages. The adsorbate's atoms vibrate harmonically on a rigid slab, with imaginary modes and those under 50 cm⁻¹ raised to that, which understates the entropy of what is loosely bound.", "°C": [200, 300, 400], "forward": {"rev-vdW-DF2_zero_point_change_to_the_top_eV": -0.03, "rev-vdW-DF2_prefactor_over_the_top_at_300_°C_per_s": "1.2e+13", "log10_rate_constant_per_s": {"rev-vdW-DF2": [5.9, 7.2, 8.1], "r²SCAN+rVV10": [4.5, 6.0, 7.1], "optB88-vdW": [5.9, 7.2, 8.1], "RPBE": [6.3, 7.5, 8.4], "range": [1.8, 1.5, 1.3], "range_without_RPBE": [1.4, 1.2, 1.0]}}, "backward": {"rev-vdW-DF2_zero_point_change_to_the_top_eV": -0.01, "rev-vdW-DF2_prefactor_over_the_top_at_300_°C_per_s": "1.8e+12", "log10_rate_constant_per_s": {"rev-vdW-DF2": [12.4, 12.4, 12.4], "r²SCAN+rVV10": [11.9, 12.0, 12.0], "optB88-vdW": [12.6, 12.5, 12.5], "RPBE": [11.9, 12.0, 12.0], "range": [0.7, 0.5, 0.5], "range_without_RPBE": [0.7, 0.5, 0.5]}}, "from_the_gas": {"about": "Of an ideal gas that is trapped at every collision, and then either leaves or takes this step, on 15 sites a nm².", "collisions_per_site_and_s_at_10_Pa": [8300.0, 7600.0, 7000.0], "log10_chance_per_collision": {"rev-vdW-DF2": [0.0, 0.0, 0.0], "r²SCAN+rVV10": [0.0, 0.0, 0.0], "optB88-vdW": [0.0, 0.0, 0.0], "RPBE": [-2.1, -2.5, -2.7], "range": [2.1, 2.5, 2.7], "range_without_RPBE": [0.0, 0.0, 0.0]}}}, "in_rev-vdW-DF2": {"apart": {"Al(C2H5)F2*": "Al to 2 Al and 1 Ni; F to 1 Al (×2)", "Al(C2H5)F*": "Al to 2 Al and 2 Ni; F to 1 Al", "F*": "F to 1 Al"}, "along_the_path": {"before": {"eV_against_the_top_on_the_structures_mesh": -0.07, "parting_Al1–F10_Å": 1.91, "bonded": "Al to 3 Al and 1 Ni; F to 1 Al (×2)"}, "top": {"eV_against_the_top_on_the_structures_mesh": 0.0, "parting_Al1–F10_Å": 2.45, "bonded": "Al to 2 Al and 2 Ni; F to 1 Al (×2)"}, "after": {"eV_against_the_top_on_the_structures_mesh": -0.07, "parting_Al1–F10_Å": 3.46, "bonded": "Al to 2 Al and 2 Ni; F to 1 Al (×2)"}}, "at_the_top": {"bonds_to_the_slab_Å": {"Al1–Ni(s)": [2.36, 2.88], "Al1–Al(s)": [2.88, 2.93], "F9–Al(s)": [1.91], "F10–Al(s)": [1.76]}, "own_bonds_Å": {"Al1–C2": 1.96, "C2–C5": 1.53, "Al1–F9": 1.85}, "bader_charge_e": -0.55, "bader_charges_e": {"Al1": 1.99, "C2": -0.66, "C5": 0.03, "F9": -0.96, "F10": -0.92}, "work_function_eV": {"clean": 4.89, "with_it": 4.91}, "d_band_centre_of_the_bonded_atoms_when_clean_eV": -1.53, "largest_move_of_a_slab_atom_Å": 0.33, "wavenumbers_cm-1": "81i 51 61 68 100 115 136 138 212 224 267 317 448 464 601 614 904 935 991 1167 1213 1362 1387 1443 1455 2913 2917 2953 2971 3003", "structure_Å": "Al1 0.00 0.00 1.96; C2 -0.90 0.00 3.70; H3 -0.96 -1.05 4.01; H4 -0.21 0.49 4.41; C5 -2.27 0.67 3.75; H6 -2.22 1.73 3.45; H7 -2.99 0.19 3.07; H8 -2.71 0.63 4.76; F9 1.27 -1.35 2.07; F10 -0.14 2.44 2.01; Al(s) -1.98 0.67 -0.10; Al(s) 1.49 -1.75 0.21; Ni(s) 0.55 0.59 -0.26; Ni(s) -1.05 -1.64 -0.17; Al(s) -0.24 2.97 0.33"}}, "notes": ["No barrier was sought between the gas and its adsorbed state."], "run_times": ["a search for a fragment's poses with the learned potential PET-MAD (74 atoms): 704 s on 16 vCPUs (AMD EPYC).", "a search for a step's saddles with the learned potential PET-MAD (74 atoms): 593 s on 16 vCPUs (AMD EPYC).", "rev-vdW-DF2 search for a saddle and its ends in our DFT code, with the learned potential PET-MAD choosing the steps, 2 runs (74 atoms): 293 to 1,675 s each on 16 vCPUs (AMD EPYC).", "rev-vdW-DF2 relaxation of a slab in our DFT code (64 atoms): 23 s on 16 vCPUs (AMD EPYC).", "rev-vdW-DF2 single point on a slab in our DFT code, with a search for lower electronic states, 3 runs (64 to 74 atoms): 12 to 230 s each on 16 vCPUs (AMD EPYC).", "r²SCAN+rVV10 single point on a slab in our DFT code, with a search for lower electronic states, 2 runs (64 to 74 atoms): 68 to 124 s each on 16 vCPUs (AMD EPYC).", "optB88-vdW single point on a slab in our DFT code, with a search for lower electronic states, 2 runs (64 to 74 atoms): 25 to 49 s each on 16 vCPUs (AMD EPYC).", "RPBE single point on a slab in our DFT code, with a search for lower electronic states, 2 runs (64 to 74 atoms): 17 to 40 s each on 16 vCPUs (AMD EPYC).", "searches for saddles and their ends with a learned potential, and not DFT (74 atoms): 22 s on one shared H100.", "rev-vdW-DF2 force constants of an adsorbate by finite differences in our DFT code, 2 runs (74 atoms): 314 to 390 s each on 16 vCPUs (AMD EPYC)."]}